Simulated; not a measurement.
{"formula": "CuScGeSe3", "space_group": "Cmcm", "property": "spin–orbit splittings at the band edges", "method": {"name": "r²SCAN with spin–orbit coupling", "program": "dft", "known_error": "In our tests on 11 semiconductors with no atom heavier than tellurium, r²SCAN's split-off energies were typically 5% under the measured ones (in Carrier and Wei, arXiv:cond-mat/0403409), while its gaps are usually too narrow, and its spin splittings have had only one test against measurement (Sakano et al., arXiv:1205.3005)."}, "notes": ["The bands, and so the gap, were made self-consistent with spin–orbit coupling, with no atom moved.", "The crystal has an inversion, which with time reversal keeps every level twofold, so no band's spins are split.", "Coordinates of k are in the reciprocal axes of the conventional cell.", "The remaining notes are on the crystal's structure and ground state.", "r²SCAN puts Cu's and Ag's filled d levels too high, so such a compound's gap is typically 0.6 to 1.1 eV too narrow, and can close."], "caution": "The crystal's structure or ground state is in some doubt; see the notes after the results.", "values": {"r²SCAN_gap_without_the_coupling_eV": 0.21, "r²SCAN_gap_with_the_coupling_eV": 0.2, "valence_top_at": "near k = (0, 0.67, 0)", "conduction_bottom_at": "near k = (0.26, 1, 0)", "valence_spin_splitting_meV": 0, "valence_spin_splitting_coefficient_α_eV_Å": 0, "conduction_spin_splitting_meV": 0, "conduction_spin_splitting_coefficient_α_eV_Å": 0}, "structure": {"cell": {"a": 3.781, "b": 13.653, "c": 10.18}, "sites": [["Cu", "4c", 0, 0.4621, 0.25], ["Sc", "4a", 0, 0, 0], ["Ge", "4c", 0, 0.8138, 0.25], ["Se", "4c", 0, 0.0737, 0.25], ["Se", "8f", 0, 0.361, 0.0542]], "relaxed_in": "r²SCAN", "starting_structure": "a calculated one from the Open Quantum Materials Database"}, "ground_state": {"method": "r²SCAN", "program": "dft", "energy_above_hull_meV_per_atom": 140, "magnetic_order": "none"}, "notes_on_the_results": {"notes": ["Without the coupling, neither edge is a threefold level that lies clear of the other bands, so no split-off energy is given.", "The remaining notes are on the crystal's structure and ground state.", "The crystal's relaxation moved far from the starting structure."]}, "run_times": {"this_property": ["r²SCAN+SOC single point with band energies (12 atoms, 81 k-points, with a search for the band edges over many further k-points): 21 s on 16 vCPUs (AMD EPYC)."]}}